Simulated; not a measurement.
{"compound": "W4Cl16S4", "formula": "Cl16S4W4", "g_per_mol": 1430.8, "ligands_with_charges_guessed_from_their_bond_lengths": {"Cl": "[Cl-], bound 12 by 1 Cl, 4 by 1 Cl to 2 metal atoms", "S": "[S-2], bound by 1 S"}, "crystal": "The start is a measured structure (Cotton et al., 1989, Inorganic Chemistry 28 2485; COD 4344368). As it's used here, it's in P2_1/c and is made of molecules, with 2 Cl16S4W4 in a primitive cell.", "method": "Plane-wave PAW DFT in VASP 6.6.1, at 520 eV, without spin–orbit coupling. rev-vdW-DF2 relaxed the crystal, with its cell and in its starting symmetry unless a mode at Γ proved clearly unstable, and the free molecule. r²SCAN-D4, r²SCAN+rVV10 and, in all but the dearest crystals, PBE0-D4 are single points on those structures. The compound is taken to stay this crystal and to evaporate whole: melting, other crystal forms, the loss of a ligand and decomposition weren't calculated, so a value doesn't show that it can be sublimed. Each molecule is in a cube that keeps it over 9 Å from its images, with a dipole correction. The crystal's k-mesh is 2×2×2 for its energies, in a primitive cell of 8.9×12.0×12.4 Å. PBE0's exact exchange is cut off at 7 Å in both phases. No other size of molecule was tried in the vapour. Every method shares rev-vdW-DF2's harmonic vibrations. The crystal has no thermal expansion or disorder, which overstates the entropy of sublimation and the pressure. The gas is ideal, with one conformer and any mirror image. Above its melting point the real pressure is the liquid's, which is lower. The vibrations come from finite differences, of 0.007 Å in the gas and 0.015 Å in the crystal, in a cell of 96 atoms at one k-point, with Phonopy and no dipole–dipole correction. Imaginary modes count as real, and none as under 8 cm⁻¹. By our own approximation, each group that can turn has a weak further spring, so that its entropy tends to a free rotor's and doesn't grow without limit.", "known_errors": ["In a check against measurements, rev-vdW-DF2 met our marks for enthalpies and temperatures, but missed our mark for changes between like compounds. They're mostly halides, carbonyls, cyclopentadienyls and β-diketonates, with no amide or alkoxide. Some vibrations, single points and gases' shapes were redone after its first scores.", "On 69 measured crystals the enthalpy's mean error was 13% in rev-vdW-DF2, 13% in r²SCAN-D4, 19% in r²SCAN+rVV10 and 11% in PBE0-D4, with biases of +8%, +3%, +17% and +3%. Part of that is the measurements', as two of one compound differ by 13% on average, in the 39 that have several. In rev-vdW-DF2 the change between 92 like pairs was off by 14 kJ/mol (81% of its mean size), with the right sign in 40 of the 53 changes of 10 kJ/mol or more.", "On 29, the kelvins at which a measured pressure is reached were off by 8%, 12%, 8% and 12%, in that order of methods, and the pressures by a mean 1.0, 1.6, 1.0 and 1.7 powers of ten. For the 16 metal-organics, hypothetical packings included, log10 of the calculated pressure over the measured one averaged +1.2, +1.9, +0.1 and +2.4, and 9 M(acac)3's entropies of sublimation were 12 to 20% too high, which r²SCAN+rVV10's high enthalpies offset.", "Hypothetical packings were off by 24% in 25 enthalpies and 15% in 6 temperatures, in rev-vdW-DF2. The worst temperature, ZrBr4's, was off by -44%.", "A second DFT program, our DFT code, repeated 44 early crystals' static energies on the same structures. It differed by a mean 1.5% in r²SCAN+rVV10, but was always lower in rev-vdW-DF2: by 4 to 7% for compounds with carbon, and by up to 18% for halides.", "In small crystals, 680 eV (six tested) or finer grids (five) moved the static energies by 0.6% at most. Another 3 Å on the least vacuum and the mesh's least repeat (eleven) moved them by up to 0.3%, or 2% in SbI3. A larger cell for the vibrations moved six crystals' entropies by up to 1.6%, and their lowest optical modes by up to 7%, but in 39 whose first cell had forces of over 0.04 eV/Å it moved the entropy by up to 6%, and in 17 of those a low mode by 10 to 58%. ", "For a random 30 early molecules of over 35 atoms, a longer search of the gas's shapes, from another seed, gained at most 0.6 kJ/mol (0.3% of the static energy). "], "spin": {"net_unpaired_electrons": "0", "about": "The lowest that was found in r²SCAN, for the molecule in its starting shape. It's held in both phases, with the crystal's molecules parallel. The others may differ in a metal's own spin, and so needn't be a ladder of couplings. The monomer's spin was chosen separately.", "others_in_kJ_per_mol_above_it": {"2": 218, "4": 434, "8": 867, "12": 1421}}, "sublimation": [{"change": "W4Cl16S4, crystal → W4Cl16S4, gas", "static_energy_kJ_per_mol": {"rev-vdW-DF2": 259.8, "r²SCAN-D4": 220.4, "r²SCAN+rVV10": 254.6, "PBE0-D4": 268.7, "range": "48.3 kJ/mol, 19% of their mean size"}, "enthalpy_at_298_K_kJ_per_mol": {"rev-vdW-DF2": 254.4, "r²SCAN-D4": 215.0, "r²SCAN+rVV10": 249.2, "PBE0-D4": 263.3, "range": "48.3 kJ/mol, 20% of their mean size"}, "entropy_at_298_K_and_1_bar_J_per_mol_K": 333, "zero_point_change_kJ_per_mol": -4.5}, {"change": "1/4 W4Cl16S4, crystal → WCl4S (the monomer), gas", "static_energy_kJ_per_mol": {"rev-vdW-DF2": 86.0, "r²SCAN-D4": 74.7, "r²SCAN+rVV10": 86.1, "PBE0-D4": 90.1, "range": "15.4 kJ/mol, 18% of their mean size"}, "enthalpy_at_298_K_kJ_per_mol": {"rev-vdW-DF2": 81.0, "r²SCAN-D4": 69.7, "r²SCAN+rVV10": 81.2, "PBE0-D4": 85.2, "range": "15.5 kJ/mol, 20% of their mean size"}, "entropy_at_298_K_and_1_bar_J_per_mol_K": 187, "zero_point_change_kJ_per_mol": -2.2}], "vapour_pressure_over_the_crystal": {"°C": [0, 25, 50, 100], "log10_Pa": {"rev-vdW-DF2": [-0.7, 0.6, 1.6, 3.4], "r²SCAN-D4": [1.4, 2.5, 3.5, 5.0], "r²SCAN+rVV10": [-0.8, 0.5, 1.6, 3.4], "PBE0-D4": [-1.6, -0.2, 1.0, 2.8], "range": [3.0, 2.7, 2.5, 2.2]}, "K_at_which_it_is_133_Pa_(1_Torr)": {"rev-vdW-DF2": 335, "r²SCAN-D4": 289, "r²SCAN+rVV10": 336, "PBE0-D4": 353, "range": "64 K, 19% of their mean size"}, "share_of_the_molecules_there": {"W4Cl16S4": {"rev-vdW-DF2": 4.6e-20, "r²SCAN-D4": 2.3e-19, "r²SCAN+rVV10": 3.6e-19, "PBE0-D4": 2e-19}, "WCl4S (the monomer)": {"rev-vdW-DF2": 1.0, "r²SCAN-D4": 1.0, "r²SCAN+rVV10": 1.0, "PBE0-D4": 1.0}}}, "parts_of_the_first_static_energy_kJ_per_mol": {"parting_the_rigid_molecules_in_rev-vdW-DF2": 262.7, "their_relaxing_in_the_gas_in_rev-vdW-DF2": -2.9, "the_D4_term_of_r²SCAN-D4": 147.2, "the_D4_term_of_PBE0-D4": 308.4}, "in_rev-vdW-DF2": {"mean_bonds_Å": {"measured": {"W–S": 2.076, "W–Cl": 2.453}, "relaxed_crystal": {"W–S": 2.098, "W–Cl": 2.47}, "gas": {"W–S": 2.1, "W–Cl": 2.485}}, "crystal": {"density_g_per_cm3": 3.857, "short_contacts_between_molecules_Å": {"Cl···S": 3.47, "Cl···Cl": 3.48, "W···Cl": 4.22}, "lowest_optical_modes_at_Γ_cm-1": "29 32 32 34 34 35 39 39 43 43 44 45", "space_group": "P2_1/c", "hall_symbol": "-P 2ybc", "cell_Å_and_degrees": [8.865, 12.401, 12.098, 90.0, 112.156, 90.0], "fractional_sites": "W 0.6304 0.5886 0.3384; W 0.0498 0.8597 0.4218; Cl 0.6101 0.6912 0.1739; Cl 0.4306 0.6970 0.3586; Cl 0.8904 0.5449 0.3555; Cl 0.7124 0.5525 0.5395; Cl 0.2866 0.9499 0.4518; Cl 0.1915 0.7298 0.5535; Cl 0.8187 0.8071 0.4569; Cl 0.9082 0.0239 0.3526; S 0.4998 0.4494 0.2591; S 0.0021 0.7844 0.2569"}, "gas": {"W4Cl16S4": {"search": "The learned potential OrbMol-v2 relaxed 24 shaken starts, with any groups turned, and no other isomer tried. DFT relaxed the shape that it has in the crystal's start.", "ligand_atoms_at_bonding_distance": "W has 4 Cl and 1 S (×2); W has 5 Cl and 1 S (×2)", "dipole_D": 0.0, "symmetry_within_0.3_Å": {"symmetry_number": 1}, "lowest_modes_cm-1": "3 10 10 14 17 18 31 33 40 42 49 51", "structure_Å": "W -3.694 3.073 -3.823; W 3.694 -3.073 3.823; W -2.094 0.429 0.010; W 2.094 -0.429 -0.010; Cl -4.140 0.818 -3.990; Cl -1.849 2.685 -5.135; Cl -4.890 3.026 -1.855; Cl -2.569 4.875 -2.955; Cl 4.140 -0.818 3.990; Cl 1.849 -2.685 5.135; Cl 2.569 -4.875 2.955; Cl 4.890 -3.026 1.855; Cl -1.928 -0.610 2.042; Cl -2.562 2.396 1.072; Cl 1.928 0.610 -2.042; Cl 2.562 -2.396 -1.072; Cl -1.401 1.680 -1.813; Cl 1.401 -1.680 1.813; Cl -0.723 -1.276 -0.857; Cl 0.723 1.276 0.857; S -5.055 3.936 -5.171; S 5.055 -3.936 5.171; S -3.979 -0.199 -0.665; S 3.979 0.199 0.665"}, "WCl4S (the monomer)": {"search": "The learned potential OrbMol-v2 relaxed 32 shaken starts, with its groups turned and its ligands swung about the metal. DFT relaxed the shape that it has in the crystal's start, and the potential's lowest. They ended within 0.3 kJ/mol.", "net_unpaired_electrons": 0, "ligand_atoms_at_bonding_distance": "W has 4 Cl and 1 S", "dipole_D": 0.84, "symmetry_within_0.3_Å": {"symmetry_number": 4}, "lowest_modes_cm-1": "59 147 147 158 169 169 219 311 368 368 387 552", "structure_Å": "W 0.007 -0.037 0.001; Cl -1.662 0.299 1.540; Cl 1.433 0.851 1.565; Cl -1.619 0.195 -1.602; Cl 1.476 0.747 -1.577; S 0.375 -2.104 0.074"}}}, "run_times": ["r²SCAN single point on a molecule, to choose its spin, in VASP, 7 runs (6 to 24 atoms): 55 to 1,412 s each on 16 vCPUs (AMD EPYC).", "rev-vdW-DF2 relaxation of a crystal and its cell in VASP (48 atoms): 1,018 s on 16 vCPUs (AMD EPYC).", "rev-vdW-DF2 force constants of a crystal by finite differences in VASP, 2 runs (96 atoms): 4,875 to 6,068 s each on 16 vCPUs (AMD EPYC).", "phonons and free energies from the force constants, in Phonopy (48 atoms): 5 s on 4 vCPUs (AMD EPYC).", "single points on a crystal, up to r²SCAN+rVV10, in VASP (48 atoms): 587 s on 16 vCPUs (AMD EPYC).", "single points on a crystal, up to PBE0, in VASP (48 atoms): 6,370 s on 16 vCPUs (AMD EPYC).", "rev-vdW-DF2 single point on a molecule in its crystal's shape, in VASP (24 atoms): 187 s on 16 vCPUs (AMD EPYC).", "a search of a molecule's shapes, with the learned potential OrbMol-v2, 2 runs (6 to 24 atoms): 16 to 51 s each on 8 vCPUs (AMD EPYC).", "rev-vdW-DF2 relaxation of a molecule in VASP, 3 runs (6 to 24 atoms): 228 to 2,557 s each on 16 vCPUs (AMD EPYC, Intel Xeon).", "rev-vdW-DF2 force constants of a molecule by finite differences in VASP, 3 runs (6 to 24 atoms): 625 to 2,180 s each on 16 vCPUs (AMD EPYC).", "single points on a molecule, up to r²SCAN+rVV10, in VASP, 2 runs (6 to 24 atoms): 197 to 631 s each on 16 vCPUs (AMD EPYC).", "single points on a molecule, up to PBE0, in VASP, 2 runs (6 to 24 atoms): 107 to 891 s each on 16 vCPUs (AMD EPYC, Intel Xeon)."]}